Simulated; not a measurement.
{"series": "On GaF₃(01-12) at its sixfold site, a reagent hands one Cl to one Ga atom, and leaves with one of the surface's halogen atoms", "what_changes": "the reagent", "about": "These values are gathered from the members' own records, and the series may have further members that aren't given here. A pair of members is compared in the methods that have both. The methods disagree on it if two put it in opposite orders, each by more than any stated margin, and it's otherwise too close to tell if one is within that margin. Signs are counted likewise. A percentage is null where the mean size is within the margin. Agreement between methods doesn't show that they're right.", "quantities": [{"quantity": "the barrier from the lowest earlier minimum on the surface to the saddle, in eV", "methods_and_checks": ["A model of a step in thermal atomic layer etching. Materials and reagents are varied systematically, so this pair needn't be a known or workable etch. A star marks what is bound to the surface. Each gas is the one written molecule, though some would condense or form dimers, as those of Al and Ga do strongly. Plane-wave PAW DFT on slabs in the DFT code, with no zero-point terms. A learned potential proposed the structures, r²SCAN+rVV10 converged them, and any other method is a single point on those. This sort missed our check against the temperatures at which chlorosilanes begin to exchange Cl for F on fluoride powders, which tests only an order. Over 14 cases, the path's highest point over the free reagent in r²SCAN+rVV10 put 16 of 22 like pairs (73%) in the measured order, where the mark was 75% and chance gives 50%. No other reagent or sort of surface was tested. Si(CH₃)₄, which doesn't react, lay above SiCl₄ on 5 of the 5 fluorides that have both values, where the mark was 5 of 6. No single step's measured barrier was found. RPBE has no dispersion term, so can put a state that dispersion binds, as it does a large adsorbed molecule, far too high. The methods' agreement is therefore also counted without it. A search with twice the effort and another seed led DFT to a highest saddle or a product over 0.1 eV lower in 8 of 28 repeated cases (by up to 1.19 eV), and to another sort of outcome in 3. On bare oxides alone, it found a lower one in 4 of 7. "], "members": [{"member": "AlCl(CH₃)₂", "note": "F* + AlCl(CH₃)₂ → Cl* + AlF(CH₃)₂. Al goes to a terminal F of the same Ga atom. The Al–F bond is already made at the path's start, and its forming may have a barrier. In r²SCAN+rVV10 this path's own products lie 0.9 eV above the saddle. Its own record lists a doubt.", "r²SCAN+rVV10": 0.99, "HSE06-D3(BJ)": 1.04, "rev-vdW-DF2": 0.88, "RPBE": 0.98, "ωB97M-V": 0.96}, {"member": "SiCl₂(CH₃)₂", "note": "F* + SiCl₂(CH₃)₂ → Cl* + SiFCl(CH₃)₂. Si goes to a terminal F of the same Ga atom. Another pose relaxed to a reacted state, so there may be an easier way. DFT also followed a path whose top lies 0.62 eV lower. Its path's highest saddle is another motion's."}, {"member": "SiHCl(CH₃)₂", "note": "F* + SiHCl(CH₃)₂ → Cl* + SiHF(CH₃)₂. Si goes to a terminal F of the same Ga atom. DFT also followed a path whose top lies 0.61 eV lower. Its own record lists a doubt.", "r²SCAN+rVV10": 0.96, "HSE06-D3(BJ)": 0.96, "rev-vdW-DF2": 0.87, "RPBE": 0.78, "ωB97M-V": 0.84}, {"member": "TiCl₄", "note": "F* + TiCl₄ → Cl* + TiFCl₃. Ti goes to a terminal F of the same Ga atom. The Ti–F bond is already made at the path's start, and its forming may have a barrier. In r²SCAN+rVV10 this path's own products lie 0.5 eV above the saddle. No path was converged up to one of its minima, so a higher saddle may lie there. Its path's highest saddle is another motion's."}], "agreement": {"margin": 0.03, "all methods but RPBE": {"on_each_member's_sign": {"agree": 2, "disagree": 0}, "on_each_pair's_order": {"agree": 0, "disagree": 0, "too_close_to_tell": 1}}, "all methods": {"on_each_member's_sign": {"agree": 2, "disagree": 0}, "on_each_pair's_order": {"agree": 0, "disagree": 0, "too_close_to_tell": 1}}, "HSE06-D3(BJ) against r²SCAN+rVV10": {"on_each_member's_sign": {"agree": 2, "disagree": 0}, "on_each_pair's_order": {"agree": 0, "disagree": 0, "too_close_to_tell": 1}, "mean_difference": 0.025, "mean_absolute_difference_as_percent_of_the_mean_size": 2.6, "mean_absolute_difference_in_changes_between_members_as_percent_of_their_mean_size": 166.7}, "rev-vdW-DF2 against r²SCAN+rVV10": {"on_each_member's_sign": {"agree": 2, "disagree": 0}, "on_each_pair's_order": {"agree": 0, "disagree": 0, "too_close_to_tell": 1}, "mean_difference": -0.1, "mean_absolute_difference_as_percent_of_the_mean_size": 10.3, "mean_absolute_difference_in_changes_between_members_as_percent_of_their_mean_size": 66.7}, "ωB97M-V against r²SCAN+rVV10": {"on_each_member's_sign": {"agree": 2, "disagree": 0}, "on_each_pair's_order": {"agree": 0, "disagree": 0, "too_close_to_tell": 1}, "mean_difference": -0.075, "mean_absolute_difference_as_percent_of_the_mean_size": 7.7, "mean_absolute_difference_in_changes_between_members_as_percent_of_their_mean_size": 300.0}, "RPBE against r²SCAN+rVV10": {"on_each_member's_sign": {"agree": 2, "disagree": 0}, "on_each_pair's_order": {"agree": 0, "disagree": 0, "too_close_to_tell": 1}, "mean_difference": -0.095, "mean_absolute_difference_as_percent_of_the_mean_size": 9.7, "mean_absolute_difference_in_changes_between_members_as_percent_of_their_mean_size": 566.7}}}, {"quantity": "the largest rise on the whole way from the reactants to the products, any desorption included, in eV", "methods_and_checks": ["A model of a step in thermal atomic layer etching. Materials and reagents are varied systematically, so this pair needn't be a known or workable etch. A star marks what is bound to the surface. Each gas is the one written molecule, though some would condense or form dimers, as those of Al and Ga do strongly. Plane-wave PAW DFT on slabs in the DFT code, with no zero-point terms. A learned potential proposed the structures, r²SCAN+rVV10 converged them, and any other method is a single point on those. This sort missed our check against the temperatures at which chlorosilanes begin to exchange Cl for F on fluoride powders, which tests only an order. Over 14 cases, the path's highest point over the free reagent in r²SCAN+rVV10 put 16 of 22 like pairs (73%) in the measured order, where the mark was 75% and chance gives 50%. No other reagent or sort of surface was tested. Si(CH₃)₄, which doesn't react, lay above SiCl₄ on 5 of the 5 fluorides that have both values, where the mark was 5 of 6. No single step's measured barrier was found. RPBE has no dispersion term, so can put a state that dispersion binds, as it does a large adsorbed molecule, far too high. The methods' agreement is therefore also counted without it. A search with twice the effort and another seed led DFT to a highest saddle or a product over 0.1 eV lower in 8 of 28 repeated cases (by up to 1.19 eV), and to another sort of outcome in 3. On bare oxides alone, it found a lower one in 4 of 7. "], "members": [{"member": "AlCl(CH₃)₂", "note": "F* + AlCl(CH₃)₂ → Cl* + AlF(CH₃)₂. Al goes to a terminal F of the same Ga atom. The Al–F bond is already made at the path's start, and its forming may have a barrier. In r²SCAN+rVV10 this path's own products lie 0.9 eV above the saddle. Its own record lists a doubt.", "r²SCAN+rVV10": 2.66, "HSE06-D3(BJ)": 2.46, "rev-vdW-DF2": 2.22, "RPBE": 1.31, "ωB97M-V": 2.57}, {"member": "SiCl₂(CH₃)₂", "note": "F* + SiCl₂(CH₃)₂ → Cl* + SiFCl(CH₃)₂. Si goes to a terminal F of the same Ga atom. Another pose relaxed to a reacted state, so there may be an easier way. DFT also followed a path whose top lies 0.62 eV lower. Its own record lists a doubt.", "r²SCAN+rVV10": 1.27, "HSE06-D3(BJ)": 1.14, "rev-vdW-DF2": 1.0, "RPBE": 0.7, "ωB97M-V": 1.25}, {"member": "SiHCl(CH₃)₂", "note": "F* + SiHCl(CH₃)₂ → Cl* + SiHF(CH₃)₂. Si goes to a terminal F of the same Ga atom. DFT also followed a path whose top lies 0.61 eV lower. In r²SCAN+rVV10 it is the leaving molecule's desorption (with any later settling of the surface), after the exchange, from the most strongly bound state that a separate search found, into which no path was calculated. Along the path alone it's 1.35 eV. Its own record lists a doubt.", "r²SCAN+rVV10": 1.45, "HSE06-D3(BJ)": 1.31, "rev-vdW-DF2": 1.19, "RPBE": 0.78, "ωB97M-V": 1.42}, {"member": "TiCl₄", "note": "F* + TiCl₄ → Cl* + TiFCl₃. Ti goes to a terminal F of the same Ga atom. The Ti–F bond is already made at the path's start, and its forming may have a barrier. In r²SCAN+rVV10 this path's own products lie 0.5 eV above the saddle. No path was converged up to one of its minima, so a higher saddle may lie there. Its path's highest saddle is another motion's. Only a part of the step has a saddle, so this path may rise further. In r²SCAN+rVV10 it is the leaving molecule's desorption (with any later settling of the surface), after the exchange, from the most strongly bound state that a separate search found, into which no path was calculated. Along the path alone it's 1.41 eV. It runs up to products 0.2 eV above their lowest form. Its own record lists a doubt.", "r²SCAN+rVV10": 1.87, "HSE06-D3(BJ)": 1.6, "rev-vdW-DF2": 1.36, "RPBE": 0.65, "ωB97M-V": 1.75}], "agreement": {"margin": 0.03, "all methods but RPBE": {"on_each_member's_sign": {"agree": 4, "disagree": 0}, "on_each_pair's_order": {"agree": 6, "disagree": 0}}, "all methods": {"on_each_member's_sign": {"agree": 4, "disagree": 0}, "on_each_pair's_order": {"agree": 4, "disagree": 2}}, "HSE06-D3(BJ) against r²SCAN+rVV10": {"on_each_member's_sign": {"agree": 4, "disagree": 0}, "on_each_pair's_order": {"agree": 6, "disagree": 0}, "mean_difference": -0.185, "mean_absolute_difference_as_percent_of_the_mean_size": 10.2, "mean_absolute_difference_in_changes_between_members_as_percent_of_their_mean_size": 10.5}, "rev-vdW-DF2 against r²SCAN+rVV10": {"on_each_member's_sign": {"agree": 4, "disagree": 0}, "on_each_pair's_order": {"agree": 6, "disagree": 0}, "mean_difference": -0.37, "mean_absolute_difference_as_percent_of_the_mean_size": 20.4, "mean_absolute_difference_in_changes_between_members_as_percent_of_their_mean_size": 20.0}, "ωB97M-V against r²SCAN+rVV10": {"on_each_member's_sign": {"agree": 4, "disagree": 0}, "on_each_pair's_order": {"agree": 6, "disagree": 0}, "mean_difference": -0.065, "mean_absolute_difference_as_percent_of_the_mean_size": 3.6, "mean_absolute_difference_in_changes_between_members_as_percent_of_their_mean_size": 7.8}, "RPBE against r²SCAN+rVV10": {"on_each_member's_sign": {"agree": 4, "disagree": 0}, "on_each_pair's_order": {"agree": 4, "disagree": 2}, "mean_difference": -0.953, "mean_absolute_difference_as_percent_of_the_mean_size": 52.6, "mean_absolute_difference_in_changes_between_members_as_percent_of_their_mean_size": 63.0}}}, {"quantity": "the saddle's energy from the gas, in eV", "methods_and_checks": ["A model of a step in thermal atomic layer etching. Materials and reagents are varied systematically, so this pair needn't be a known or workable etch. A star marks what is bound to the surface. Each gas is the one written molecule, though some would condense or form dimers, as those of Al and Ga do strongly. Plane-wave PAW DFT on slabs in the DFT code, with no zero-point terms. A learned potential proposed the structures, r²SCAN+rVV10 converged them, and any other method is a single point on those. This sort missed our check against the temperatures at which chlorosilanes begin to exchange Cl for F on fluoride powders, which tests only an order. Over 14 cases, the path's highest point over the free reagent in r²SCAN+rVV10 put 16 of 22 like pairs (73%) in the measured order, where the mark was 75% and chance gives 50%. No other reagent or sort of surface was tested. Si(CH₃)₄, which doesn't react, lay above SiCl₄ on 5 of the 5 fluorides that have both values, where the mark was 5 of 6. No single step's measured barrier was found. RPBE has no dispersion term, so can put a state that dispersion binds, as it does a large adsorbed molecule, far too high. The methods' agreement is therefore also counted without it. A search with twice the effort and another seed led DFT to a highest saddle or a product over 0.1 eV lower in 8 of 28 repeated cases (by up to 1.19 eV), and to another sort of outcome in 3. On bare oxides alone, it found a lower one in 4 of 7. "], "members": [{"member": "AlCl(CH₃)₂", "note": "F* + AlCl(CH₃)₂ → Cl* + AlF(CH₃)₂. Al goes to a terminal F of the same Ga atom. The Al–F bond is already made at the path's start, and its forming may have a barrier. In r²SCAN+rVV10 this path's own products lie 0.9 eV above the saddle. Its own record lists a doubt.", "r²SCAN+rVV10": -1.35, "HSE06-D3(BJ)": -1.16, "rev-vdW-DF2": -1.11, "RPBE": -0.07, "ωB97M-V": -1.3}, {"member": "SiCl₂(CH₃)₂", "note": "F* + SiCl₂(CH₃)₂ → Cl* + SiFCl(CH₃)₂. Si goes to a terminal F of the same Ga atom. Another pose relaxed to a reacted state, so there may be an easier way. DFT also followed a path whose top lies 0.62 eV lower. Its path's highest saddle is another motion's."}, {"member": "SiHCl(CH₃)₂", "note": "F* + SiHCl(CH₃)₂ → Cl* + SiHF(CH₃)₂. Si goes to a terminal F of the same Ga atom. DFT also followed a path whose top lies 0.61 eV lower. Its own record lists a doubt.", "r²SCAN+rVV10": -0.26, "HSE06-D3(BJ)": -0.14, "rev-vdW-DF2": -0.16, "RPBE": 0.66, "ωB97M-V": -0.27}, {"member": "TiCl₄", "note": "F* + TiCl₄ → Cl* + TiFCl₃. Ti goes to a terminal F of the same Ga atom. The Ti–F bond is already made at the path's start, and its forming may have a barrier. In r²SCAN+rVV10 this path's own products lie 0.5 eV above the saddle. No path was converged up to one of its minima, so a higher saddle may lie there. Its path's highest saddle is another motion's."}], "agreement": {"margin": 0.03, "all methods but RPBE": {"on_each_member's_sign": {"agree": 2, "disagree": 0}, "on_each_pair's_order": {"agree": 1, "disagree": 0}}, "all methods": {"on_each_member's_sign": {"agree": 1, "disagree": 1}, "on_each_pair's_order": {"agree": 1, "disagree": 0}}, "HSE06-D3(BJ) against r²SCAN+rVV10": {"on_each_member's_sign": {"agree": 2, "disagree": 0}, "on_each_pair's_order": {"agree": 1, "disagree": 0}, "mean_difference": 0.155, "mean_absolute_difference_as_percent_of_the_mean_size": 19.3, "mean_absolute_difference_in_changes_between_members_as_percent_of_their_mean_size": 6.4}, "rev-vdW-DF2 against r²SCAN+rVV10": {"on_each_member's_sign": {"agree": 2, "disagree": 0}, "on_each_pair's_order": {"agree": 1, "disagree": 0}, "mean_difference": 0.17, "mean_absolute_difference_as_percent_of_the_mean_size": 21.1, "mean_absolute_difference_in_changes_between_members_as_percent_of_their_mean_size": 12.8}, "ωB97M-V against r²SCAN+rVV10": {"on_each_member's_sign": {"agree": 2, "disagree": 0}, "on_each_pair's_order": {"agree": 1, "disagree": 0}, "mean_difference": 0.02, "mean_absolute_difference_as_percent_of_the_mean_size": 3.7, "mean_absolute_difference_in_changes_between_members_as_percent_of_their_mean_size": 5.5}, "RPBE against r²SCAN+rVV10": {"on_each_member's_sign": {"agree": 1, "disagree": 1}, "on_each_pair's_order": {"agree": 1, "disagree": 0}, "mean_difference": 1.1, "mean_absolute_difference_as_percent_of_the_mean_size": 136.6, "mean_absolute_difference_in_changes_between_members_as_percent_of_their_mean_size": 33.0}}}, {"quantity": "the adsorption energy, in eV", "methods_and_checks": ["A model of a step in thermal atomic layer etching. Materials and reagents are varied systematically, so this pair needn't be a known or workable etch. A star marks what is bound to the surface. Each gas is the one written molecule, though some would condense or form dimers, as those of Al and Ga do strongly. Plane-wave PAW DFT on slabs in the DFT code, with no zero-point terms. A learned potential proposed the structures, r²SCAN+rVV10 converged them, and any other method is a single point on those. This sort missed our check against the temperatures at which chlorosilanes begin to exchange Cl for F on fluoride powders, which tests only an order. Over 14 cases, the path's highest point over the free reagent in r²SCAN+rVV10 put 16 of 22 like pairs (73%) in the measured order, where the mark was 75% and chance gives 50%. No other reagent or sort of surface was tested. Si(CH₃)₄, which doesn't react, lay above SiCl₄ on 5 of the 5 fluorides that have both values, where the mark was 5 of 6. No single step's measured barrier was found. RPBE has no dispersion term, so can put a state that dispersion binds, as it does a large adsorbed molecule, far too high. The methods' agreement is therefore also counted without it. A search with twice the effort and another seed led DFT to a highest saddle or a product over 0.1 eV lower in 8 of 28 repeated cases (by up to 1.19 eV), and to another sort of outcome in 3. On bare oxides alone, it found a lower one in 4 of 7. "], "members": [{"member": "AlCl(CH₃)₂", "note": "F* + AlCl(CH₃)₂ → Cl* + AlF(CH₃)₂. The gas is bound as an adduct, by its Al to the surface's F. Its own record lists a doubt.", "r²SCAN+rVV10": -2.52, "HSE06-D3(BJ)": -2.4, "rev-vdW-DF2": -2.2, "RPBE": -1.25, "ωB97M-V": -2.47}, {"member": "SiCl₂(CH₃)₂", "note": "F* + SiCl₂(CH₃)₂ → Cl* + SiFCl(CH₃)₂. Its own record lists a doubt.", "r²SCAN+rVV10": -1.11, "HSE06-D3(BJ)": -0.99, "rev-vdW-DF2": -0.9, "RPBE": 0.13, "ωB97M-V": -1.06}, {"member": "SiHCl(CH₃)₂", "note": "F* + SiHCl(CH₃)₂ → Cl* + SiHF(CH₃)₂. Its own record lists a doubt.", "r²SCAN+rVV10": -1.22, "HSE06-D3(BJ)": -1.1, "rev-vdW-DF2": -1.03, "RPBE": -0.12, "ωB97M-V": -1.11}, {"member": "TiCl₄", "note": "F* + TiCl₄ → Cl* + TiFCl₃. The gas is bound as an adduct, by its Ti to the surface's F. Its own record lists a doubt.", "r²SCAN+rVV10": -1.68, "HSE06-D3(BJ)": -1.45, "rev-vdW-DF2": -1.23, "RPBE": 0.22, "ωB97M-V": -1.57}], "agreement": {"margin": 0.03, "all methods but RPBE": {"on_each_member's_sign": {"agree": 4, "disagree": 0}, "on_each_pair's_order": {"agree": 6, "disagree": 0}}, "all methods": {"on_each_member's_sign": {"agree": 2, "disagree": 2}, "on_each_pair's_order": {"agree": 4, "disagree": 2}}, "HSE06-D3(BJ) against r²SCAN+rVV10": {"on_each_member's_sign": {"agree": 4, "disagree": 0}, "on_each_pair's_order": {"agree": 6, "disagree": 0}, "mean_difference": 0.148, "mean_absolute_difference_as_percent_of_the_mean_size": 9.0, "mean_absolute_difference_in_changes_between_members_as_percent_of_their_mean_size": 7.0}, "rev-vdW-DF2 against r²SCAN+rVV10": {"on_each_member's_sign": {"agree": 4, "disagree": 0}, "on_each_pair's_order": {"agree": 6, "disagree": 0}, "mean_difference": 0.292, "mean_absolute_difference_as_percent_of_the_mean_size": 17.9, "mean_absolute_difference_in_changes_between_members_as_percent_of_their_mean_size": 19.0}, "ωB97M-V against r²SCAN+rVV10": {"on_each_member's_sign": {"agree": 4, "disagree": 0}, "on_each_pair's_order": {"agree": 6, "disagree": 0}, "mean_difference": 0.08, "mean_absolute_difference_as_percent_of_the_mean_size": 4.9, "mean_absolute_difference_in_changes_between_members_as_percent_of_their_mean_size": 5.1}, "RPBE against r²SCAN+rVV10": {"on_each_member's_sign": {"agree": 2, "disagree": 2}, "on_each_pair's_order": {"agree": 4, "disagree": 2}, "mean_difference": 1.38, "mean_absolute_difference_as_percent_of_the_mean_size": 84.4, "mean_absolute_difference_in_changes_between_members_as_percent_of_their_mean_size": 51.8}}}, {"quantity": "the reaction energy, in eV", "methods_and_checks": ["A model of a step in thermal atomic layer etching. Materials and reagents are varied systematically, so this pair needn't be a known or workable etch. A star marks what is bound to the surface. Each gas is the one written molecule, though some would condense or form dimers, as those of Al and Ga do strongly. Plane-wave PAW DFT on slabs in the DFT code, with no zero-point terms. A learned potential proposed the structures, r²SCAN+rVV10 converged them, and any other method is a single point on those. This sort missed our check against the temperatures at which chlorosilanes begin to exchange Cl for F on fluoride powders, which tests only an order. Over 14 cases, the path's highest point over the free reagent in r²SCAN+rVV10 put 16 of 22 like pairs (73%) in the measured order, where the mark was 75% and chance gives 50%. No other reagent or sort of surface was tested. Si(CH₃)₄, which doesn't react, lay above SiCl₄ on 5 of the 5 fluorides that have both values, where the mark was 5 of 6. No single step's measured barrier was found. RPBE has no dispersion term, so can put a state that dispersion binds, as it does a large adsorbed molecule, far too high. The methods' agreement is therefore also counted without it. A search with twice the effort and another seed led DFT to a highest saddle or a product over 0.1 eV lower in 8 of 28 repeated cases (by up to 1.19 eV), and to another sort of outcome in 3. On bare oxides alone, it found a lower one in 4 of 7. "], "members": [{"member": "AlCl(CH₃)₂", "note": "F* + AlCl(CH₃)₂ → Cl* + AlF(CH₃)₂. Its own record lists a doubt.", "r²SCAN+rVV10": -0.43, "HSE06-D3(BJ)": -0.46, "rev-vdW-DF2": -0.48, "RPBE": -0.34, "ωB97M-V": -0.48}, {"member": "SiCl₂(CH₃)₂", "note": "F* + SiCl₂(CH₃)₂ → Cl* + SiFCl(CH₃)₂. Its own record lists a doubt.", "r²SCAN+rVV10": -0.68, "HSE06-D3(BJ)": -0.68, "rev-vdW-DF2": -0.66, "RPBE": -0.53, "ωB97M-V": -0.71}, {"member": "SiHCl(CH₃)₂", "note": "F* + SiHCl(CH₃)₂ → Cl* + SiHF(CH₃)₂. Its own record lists a doubt.", "r²SCAN+rVV10": -0.6, "HSE06-D3(BJ)": -0.61, "rev-vdW-DF2": -0.6, "RPBE": -0.46, "ωB97M-V": -0.64}, {"member": "TiCl₄", "note": "F* + TiCl₄ → Cl* + TiFCl₃. The surface after is in the lowest form that was found with the ligand on that atom, and not the path's own. Its own record lists a doubt.", "r²SCAN+rVV10": -0.43, "rev-vdW-DF2": -0.44, "RPBE": -0.37, "HSE06-D3(BJ)": -0.45, "ωB97M-V": -0.5}], "agreement": {"margin": 0.03, "all methods but RPBE": {"on_each_member's_sign": {"agree": 4, "disagree": 0}, "on_each_pair's_order": {"agree": 5, "disagree": 0, "too_close_to_tell": 1}}, "all methods": {"on_each_member's_sign": {"agree": 4, "disagree": 0}, "on_each_pair's_order": {"agree": 5, "disagree": 0, "too_close_to_tell": 1}}, "HSE06-D3(BJ) against r²SCAN+rVV10": {"on_each_member's_sign": {"agree": 4, "disagree": 0}, "on_each_pair's_order": {"agree": 5, "disagree": 0, "too_close_to_tell": 1}, "mean_difference": -0.015, "mean_absolute_difference_as_percent_of_the_mean_size": 2.8, "mean_absolute_difference_in_changes_between_members_as_percent_of_their_mean_size": 10.9}, "rev-vdW-DF2 against r²SCAN+rVV10": {"on_each_member's_sign": {"agree": 4, "disagree": 0}, "on_each_pair's_order": {"agree": 5, "disagree": 0, "too_close_to_tell": 1}, "mean_difference": -0.01, "mean_absolute_difference_as_percent_of_the_mean_size": 3.7, "mean_absolute_difference_in_changes_between_members_as_percent_of_their_mean_size": 23.9}, "ωB97M-V against r²SCAN+rVV10": {"on_each_member's_sign": {"agree": 4, "disagree": 0}, "on_each_pair's_order": {"agree": 5, "disagree": 0, "too_close_to_tell": 1}, "mean_difference": -0.0475, "mean_absolute_difference_as_percent_of_the_mean_size": 8.9, "mean_absolute_difference_in_changes_between_members_as_percent_of_their_mean_size": 14.1}, "RPBE against r²SCAN+rVV10": {"on_each_member's_sign": {"agree": 4, "disagree": 0}, "on_each_pair's_order": {"agree": 5, "disagree": 0, "too_close_to_tell": 1}, "mean_difference": 0.11, "mean_absolute_difference_as_percent_of_the_mean_size": 20.6, "mean_absolute_difference_in_changes_between_members_as_percent_of_their_mean_size": 34.8}}}]}